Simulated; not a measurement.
{"formula": "NaPbIn2Br6", "space_group": "R3", "property": "relaxed structure and formation energy", "method": {"name": "r²SCAN+rVV10", "program": "dft"}, "notes": ["A learned potential took the relaxation's first steps, and DFT finished it. No distortion of lower symmetry was looked for, except any that an order of spins or orbitals brings, so the crystal may be unstable against one.", "The values with spin–orbit coupling rest on a further run, with no atom moved and the spins started along c. All the others leave it out. In our tests on four compounds of Pb, formation energies lay 0.12 eV per atom below measured enthalpies on average without the coupling, and 0.03 below with it.", "The hull is built from a list of measured and predicted phases of these elements, in the same method. Most of those were relaxed by a learned potential and then loosely by DFT, which in a few left the potential's cell as it was.", "Without spin–orbit coupling, which lowers free atoms of Tl, Pb, Bi and Po, the cohesive energy is too high.", "A label such as In1 counts that element's sites, in the structure's order.", "The formation energy is relative to bcc Na, fcc Pb, fcc In and solid Br₂.", "Our list of phases has no other structure of this formula, so none was compared.", "A non-collinear magnetic order, of which none was calculated, may be lower.", "Its gap is called direct or indirect in the zone of the magnetic cell, which is twice as large as the crystal's primitive cell and folds its bands.", "Its two gaps alone don't show whether spin–orbit coupling has inverted the bands.", "Without spin–orbit coupling, the gap in r²SCAN+rVV10 of a compound of Pb, Bi or Po can be far wider than the real one, as it is in PbTe and Bi₂Te₃.", "r²SCAN+rVV10 can choose the wrong magnetic order, or give one to a crystal that really has none."], "caution": "Some of these results are doubtful; see the notes after them.", "structure": {"cell": {"a": 7.504, "c": 20.864}, "sites": [["Na", "3a", 0, 0, 0], ["Pb", "3a", 0, 0, 0.4911], ["In", "3a", 0, 0, 0.1914], ["In", "3a", 0, 0, 0.6807], ["Br", "9b", 0.0328, 0.3145, 0.5921], ["Br", "9b", 0.0153, 0.6763, 0.7519]], "relaxed_in": "r²SCAN+rVV10", "before_relaxation": {"source": "a calculated one from the Alexandria database", "space_group": "R3", "cell": {"a": 7.664, "c": 21.176}, "sites": [["Na", "3a", 0, 0, 0], ["Pb", "3a", 0, 0, 0.4975], ["In", "3a", 0, 0, 0.1924], ["In", "3a", 0, 0, 0.6883], ["Br", "9b", 0.0142, 0.3038, 0.5975], ["Br", "9b", 0.0163, 0.675, 0.7585]]}}, "values": {"formation_energy_eV_per_atom": -0.998, "energy_above_hull_meV_per_atom": 106, "cohesive_energy_eV_per_atom": 2.84, "band_gap_eV": 0.14, "gap_is_direct": false, "least_direct_gap_eV": 0.38, "density_g_per_cm3": 4.6, "volume_Å3_per_atom": 33.92, "magnetic_order": "antiferromagnetic", "kind_of_order_is_decided_in_this_method": true, "net_moment_μB_per_formula_unit": 0.0, "formation_energy_with_spin_orbit_eV_per_atom": -0.967, "band_gap_with_spin_orbit_eV": 0.06, "dimensions_of_bonding": 3, "is_polar": true, "nearest_neighbours_Å": {"In–Br": 2.9, "Na–Br": 2.92, "Pb–Br": 3.0}, "neighbours": {"Na": "6 Br (3 at 2.92 and 3 at 3.01 Å) [NaBr₆ octahedron, angles 83 to 94°]", "Pb": "6 Br (3 at 3.00 and 3 at 3.08 Å) [PbBr₆ octahedron, angles 78 to 97°]", "In1": "6 Br (3 at 3.15 and 3 at 3.28 Å) [InBr₆ octahedron, angles 79 to 102°]", "In2": "6 Br (3 at 2.90 and 3 at 2.91 Å) [InBr₆ octahedron, angles 84 to 96°]", "Br1": "2 In at 2.91 and 3.15 Å, 1 Na at 2.92 Å and 1 Pb at 3.08 Å", "Br2": "2 In at 2.90 and 3.28 Å, 1 Pb at 3.00 Å and 1 Na at 3.01 Å"}, "shortest_distances_of_other_pairs_Å": {"Pb–In": 3.95, "Na–In": 3.99}, "lowest_mixture_of_other_formulas": [{"formula": "Pb2InBr5", "space_group": "P2_1/c", "share_of_atoms": 0.4, "formation_energy_eV_per_atom": -0.985, "structure_is_by_analogy": true}, {"formula": "In7Br9", "space_group": "Pa-3", "share_of_atoms": 0.267, "formation_energy_eV_per_atom": -0.812, "structure_is_from": "the Materials Project"}, {"formula": "NaBr", "space_group": "Fm-3m", "share_of_atoms": 0.2, "formation_energy_eV_per_atom": -1.8, "structure_is_from": "the Materials Project"}, {"formula": "InBr3", "space_group": "C2/m", "share_of_atoms": 0.133, "formation_energy_eV_per_atom": -1.007, "structure_is_from": "the Materials Project"}], "energy_above_that_mixture_meV_per_atom": 106}, "notes_on_the_results": {"notes": ["Through its 6 Br, Na shares a face with 1 In, edges with 3 In, and corners with 6 Pb and 3 In. Through its 6 Br, Pb shares a face with 1 In, edges with 3 In, and corners with 6 Na and 3 In. Through its 6 Br, In1 shares a face with 1 Na, edges with 3 Pb, and corners with 3 Na and 6 In (In–Br–In 127 to 134°). Through its 6 Br, In2 shares a face with 1 Pb, edges with 3 Na, and corners with 3 Pb and 6 In (In–Br–In 127 to 134°).", "In its magnetic order, a distortion strains the crystal by up to 0.6% and shifts atoms by up to 0.03 Å, which is averaged out in the structure that is given."], "on_the_method": {"known_error": "On compounds with a large volume per atom in our tests, it missed measured formation enthalpies by 0.06 eV per atom and volumes by 1.7% on average. Its competing phases and elements may have used any of our builds. Put on one zero, their energies agreed within 0.13 meV per atom in nine of ten, but about one magnetic run in fifty ended in another state."}}, "run_times": {"relaxation_and_ground_state": ["The learned potential PET-MAD, first guess at the structure, which DFT may not use (10 atoms): 13 s on 4 vCPUs (AMD EPYC).", "r²SCAN+rVV10 single point, 3 runs (10 atoms): from 13 s (4×4×4 k-mesh, light settings) to 31 s (3×3×3 k-mesh, spin-polarised) on 4 vCPUs (Intel Xeon), summing to 69 s.", "r²SCAN+rVV10 single point, 4 runs (20 atoms, 32 k-points, spin-polarised, light settings): 14 to 18 s each on 16 vCPUs (Intel Xeon), summing to 66 s.", "r²SCAN+rVV10 relaxation, 4 runs (spin-polarised): from 15 s (10 atoms, 400 k-points, 2 steps) to 2.5 min (20 atoms, 200 k-points, 5 steps) on 16 vCPUs, summing to 4.0 min.", "r²SCAN+rVV10 single point with band energies, 3 runs (20 atoms, spin-polarised): from 18 s (18 k-points, bands at 13 k-points) to 2.7 min (200 k-points, bands at 54 k-points) on 16 vCPUs, summing to 4.3 min.", "r²SCAN+rVV10+SOC single point with band energies, 2 runs (20 atoms, 18 k-points): 24 s (with a search for the band edges over many further k-points) and 56 s (bands at 13 k-points) on 16 vCPUs.", "Together these used 3.0 vCPU-hours."]}}